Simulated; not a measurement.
{"formula": "BaCd2O3", "space_group": "Pmmn", "property": "refractive index and optical absorption", "method": {"name": "r²SCAN by independent particles, moved to HSE06's gap, without excitons, local fields, phonons or spin–orbit coupling", "program": "dft", "known_error": "In our tests on 54 crystals with direct gaps over 1.2 eV, it missed the refractive index measured below the gap by 3% on average, while Abbe numbers were about a quarter too high, and absorption near the edge was often only half the measured."}, "notes": ["The onsets share the error of HSE06's gap. In our tests on 31 oxides and halides of Zn, Cd, Ga, In, Ge, Sn or Sb, HSE06's gap was nearly always narrower than the measured one, by 0.55 eV on average.", "The remaining notes are on the crystal's structure and ground state.", "The gap of an oxide of Zn, Cd, In or tetravalent Sn in r²SCAN is often half the real one."], "structure": {"origin_choice": 2, "cell": {"a": 4.633, "b": 11.505, "c": 3.613}, "sites": [["Ba", "2a", 0.25, 0.25, 0.2374], ["Cd", "4e", 0.25, 0.5632, 0.2576], ["O", "2b", 0.25, 0.75, 0.3735], ["O", "4e", 0.25, 0.0589, 0.762]], "relaxed_in": "r²SCAN", "starting_structure": "a calculated one, made by putting other elements into a structure from the Materials Project or the Crystallography Open Database and relaxing it with the learned potential PET-OMat"}, "values": {"refractive_index_at_long_wavelengths": 2.1, "electronic_permittivity": 4.41, "refractive_index_at_589_nm": 2.21, "refractive_index_at_589_nm_by_polarisation": {"along a": 2.22, "along b": 2.23, "along c": 2.18}, "birefringence_at_long_wavelengths": 0.05, "birefringence_at_589_nm": 0.045, "abbe_number": null, "onset_of_direct_absorption_at_1_per_μm_eV": 2.53, "onset_above_band_gap_eV": 0.81, "onset_of_direct_absorption_at_10_per_μm_eV": 3.66, "direct_absorption_at_589_nm_per_μm": 0, "efficiency_of_an_ideal_solar_cell_0.5_μm_thick_by_direct_absorption_percent": 7.3}, "ground_state": {"method": "r²SCAN", "program": "dft", "energy_above_hull_meV_per_atom": 18, "magnetic_order": "none"}, "notes_on_the_results": {"notes": ["Every transition is moved up by 0.87 eV, which makes the least direct gap 2.46 eV, as in HSE06. The band gap in HSE06 is 1.73 eV, and without phonons nothing is absorbed between the two.", "The transition across r²SCAN's least direct gap, at Γ, is allowed: its Kane energy 2|p|²/m is 1.08 eV, as a mean over polarisations (0.00 along a, 0.00 along b and 3.2 along c).", "Some polarisation reaches 1 per μm at 2.47 eV, and at 2.70 eV all of them do, a spread of 0.23 eV. By axis, it is first reached at 2.67 eV along a, 2.70 eV along b and 2.47 eV along c.", "Up to 9 eV, the mean ε₂, smoothed by 0.1 eV, has a peak of 3.7 at 6.5 eV.", "The mean index rises by 0.1434 from 656 to 486 nm, for an Abbe number of 8.5, which doesn't count, since the crystal absorbs at or near those wavelengths.", "Sunlight (AM1.5G) offers 21.7 mA/cm² above the band gap of 1.73 eV, of which a film 500 nm thick on a mirror, with no reflection at its front, absorbs 5.7 by direct transitions. With only the radiative loss of a perfect absorber with that gap, a film's efficiency would be 7.3%. With so indirect a gap a real film also absorbs with a phonon's help, as silicon does, and could be far more efficient."]}, "run_times": {"this_property": ["HSE06 single point with band energies (12 atoms, 96 k-points, bands at 5 k-points): 24 s on 16 vCPUs (AMD EPYC).", "r²SCAN single point with independent-particle optics (12 atoms, 168 k-points, 84-point k-mesh for the optics, 118 bands, k·p interpolation between the k-points): 72 s on 4 vCPUs (Intel Xeon).", "r²SCAN single point with independent-particle optics (12 atoms, 168 k-points, 1 k-point for the optics, 29 empty bands): 28 s on 4 vCPUs (Intel Xeon).", "Together these used 13 vCPU-minutes."]}}